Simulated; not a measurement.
{"material": "Ag(111) on ZnF₂(100) (rutile structure)", "family": "metal films on oxides and halides", "design": {"metal": "Ag(111)", "substrate": "ZnF2(100)"}, "interface": "Ag(111) on ZnF₂(100) (rutile structure)", "metal_structure": "fcc", "model": "A clean film on a clean face, at 0 K. It is strained to a common cell with at least six of its atoms to a layer, and never to a smaller one or a multiple of that, even where the two lattices match, so it usually meets the face at many different sites. The work of adhesion is the work to part them, or twice the metal's surface energy if that is less. The contact angle follows from it by the Young–Dupré equation.", "method": "r²SCAN+rVV10 with PAW at 450 eV, in the DFT code. The learned potential PET-MAD searched for the face's reconstruction and the film's placing, and DFT relaxed the lowest that it found, with the ceramic's lower half held and the film's outer layers rigid. There is no dipole correction. Each material's crystal and surface energy, and an insulator's band edges, were calculated once beforehand, and aren't among this design's timed runs.", "check_against_measurements": {"summary": "The work of adhesion was compared with published wetting, mostly read at second hand (Harding 1970, Ogino 1973, Li 1992, Gladkikh 2015, and others). Nearly all is of liquid drops, whose works were divided by 0.78, the median ratio of the liquids' measured tensions to the calculated surface energies. On 46 pairs, changes were 0.73 J/m² off, against 0.84 for predicting none, but changes of substrate alone were no better than predicting none, and Fe, Co and Ni on silica came out about 1 J/m² too low. So the least change is supported only for a change of metal. A single contact angle, fitted to all pairs, does better, at 0.60. Pairs that reacted in the laboratory were left out, though some are allowed here, such as Ti on MgO. The angle was not scored, and the height and the barrier are unchecked. Three pairs that were found later, on Y₂O₃ and BaTiO₃, were missed by 0.4 to 0.6 J/m², and leave those figures nearly as they are. Only 16 of the listed crystals were compared, so the rest are unchecked, as are films of Sb, Bi and compounds.", "properties": {"work of adhesion": {"bar": "missed, with an error in a change of 0.73 J/m² where at most 0.45 was allowed, and 73% of signs right where 80% were needed", "least_change_taken_as_resolved": "0.8 J/m²"}}, "failed": {"a work of adhesion's change between two substrates": "an error in a change of 0.68 J/m², against a bar of 0.45 and 0.60 for predicting no change"}}, "warnings": ["A barrier below about 1 eV may be no barrier at all, since r²SCAN's Fermi level stops near its own conduction edge, which lies up to 0.8 eV below HSE06's."], "work_of_adhesion_J_per_m2": 0.48, "work_to_part_J_per_m2": 0.48, "work_to_part_before_sides_relax_J_per_m2": 0.56, "work_to_part_by_PET_MAD_J_per_m2": 0.37, "given_back_as_sides_relax_J_per_m2": {"film": 0.0, "ceramic": 0.07}, "contact_angle_degrees": 128, "metal_surface_energy_J_per_m2": 1.24, "ceramic_surface_energy_mean_of_both_faces_J_per_m2": 0.8, "first_layer_above_highest_ceramic_atom_angstrom": 2.3, "first_layer_to_nearest_ceramic_atom": {"Ag–F": {"least_angstrom": 2.48, "mean_angstrom": 2.82, "film_atoms": 10, "film_atoms_near_the_least": 5, "near_means_within_angstrom": 0.35}, "Ag–Zn": {"least_angstrom": 3.13, "mean_angstrom": 3.54, "film_atoms": 10, "film_atoms_near_the_least": 5, "near_means_within_angstrom": 0.35}}, "in_the_top_angstrom_of_a_cell_of_the_bare_face": "1 F and 1 Zn", "area_angstrom2": 73.0, "film_principal_strains": [0.0267, -0.0112], "angle_as_laid_between_film_shortest_in_plane_bond_and_face_shortest_repeat_degrees": 18.5, "k_mesh": [4, 3, 1], "electron_barrier_with_HSE06_edges_eV": 0.89, "ceramic_HSE06_gap_on_its_mesh_eV": 6.19, "barrier_range_over_the_middle_atoms_eV": 0.12, "barrier_definition": "The bulk's HSE06 conduction edge, lined up on the electrostatic potential at the slab's middle atoms, less the slab's r²SCAN+rVV10 Fermi level. The range is the span of those atoms' line-ups. That span is between single sites of a thin, relaxed slab, and isn't the mean's error. In 173 test designs the innermost atoms alone moved the mean by at most about 0.25 eV.", "bulk_HSE06_and_r2SCAN_edges_seconds_on_16_CPUs": 20, "crystals": ["ZnF₂ is indexed in P42/mnm, with a = 4.683 Å, c = 3.118 Å, as DFT relaxed it. It started from the Crystallography Open Database's entry 2103615, which PET-MAD relaxed first."], "structure_relaxed_by_PET_MAD": {"cell_angstrom": [[-4.683, -6.237, 0.0], [9.366, -3.118, 0.0], [0.0, 0.0, 29.641]], "elements": ["F", "F", "F", "F", "F", "Zn", "Zn", "Zn", "Zn", "Zn", "F", "F", "F", "F", "F", "F", "F", "F", "F", "F", "Zn", "Zn", "Zn", "Zn", "Zn", "F", "F", "F", "F", "F", "F", "F", "F", "F", "F", "Zn", "Zn", "Zn", "Zn", "Zn", "F", "F", "F", "F", "F", "F", "F", "F", "F", "F", "Zn", "Zn", "Zn", "Zn", "Zn", "F", "F", "F", "F", "F", "Ag", "Ag", "Ag", "Ag", "Ag", "Ag", "Ag", "Ag", "Ag", "Ag", "Ag", "Ag", "Ag", "Ag", "Ag", "Ag", "Ag", "Ag", "Ag", "Ag", "Ag", "Ag", "Ag", "Ag", "Ag", "Ag", "Ag", "Ag", "Ag", "Ag", "Ag", "Ag", "Ag", "Ag", "Ag", "Ag", "Ag", "Ag", "Ag", "Ag"], "positions_angstrom": [[1.719, -6.24, 5.5], [-2.964, -6.24, 5.5], [1.719, -3.122, 5.5], [6.402, -6.24, 5.5], [6.402, -3.122, 5.5], [2.293, -4.681, 6.48], [-2.39, -4.681, 6.48], [2.293, -1.563, 6.48], [6.976, -4.681, 6.48], [2.293, -7.799, 6.48], [3.378, -6.238, 7.346], [-1.305, -6.238, 7.346], [3.378, -3.12, 7.346], [-1.305, -3.12, 7.346], [8.061, -3.12, 7.346], [0.972, -4.678, 7.964], [5.655, -7.797, 7.964], [0.972, -1.56, 7.964], [5.655, -4.678, 7.964], [0.972, -7.797, 7.964], [4.681, -6.237, 8.852], [-0.002, -6.237, 8.852], [4.681, -3.119, 8.852], [-0.002, -3.119, 8.852], [9.364, -3.119, 8.852], [3.76, -4.678, 9.776], [-0.923, -4.678, 9.776], [3.76, -1.559, 9.776], [-0.923, -1.559, 9.776], [3.76, -7.796, 9.776], [1.361, -6.237, 10.391], [-3.321, -6.238, 10.393], [1.36, -3.117, 10.391], [6.045, -6.234, 10.392], [6.041, -3.116, 10.396], [2.356, -4.678, 11.185], [-2.323, -4.676, 11.183], [2.359, -1.559, 11.187], [7.04, -4.674, 11.185], [2.356, -7.792, 11.188], [3.338, -6.236, 12.123], [-1.35, -6.235, 12.13], [3.335, -3.121, 12.119], [-1.351, -3.115, 12.126], [8.02, -3.115, 12.12], [1.083, -4.678, 12.788], [5.776, -7.792, 12.787], [1.095, -1.562, 12.796], [5.778, -4.671, 12.802], [1.094, -7.79, 12.802], [4.697, -6.234, 13.545], [0.009, -6.236, 13.552], [4.689, -3.123, 13.542], [0.01, -3.114, 13.542], [9.383, -3.11, 13.535], [4.029, -4.69, 14.597], [-0.624, -4.67, 14.613], [4.026, -1.575, 14.587], [-0.643, -1.541, 14.588], [4.066, -7.792, 14.608], [6.772, -9.63, 17.098], [7.704, -6.834, 17.048], [3.971, -10.269, 17.056], [9.61, -8.99, 17.082], [5.86, -12.431, 17.097], [11.46, -11.19, 17.074], [12.396, -8.375, 17.034], [8.659, -11.788, 17.061], [14.281, -10.568, 17.054], [10.531, -13.987, 17.068], [5.573, -10.782, 19.438], [6.512, -7.968, 19.425], [2.767, -11.408, 19.416], [8.391, -10.157, 19.436], [9.318, -7.352, 19.434], [10.257, -12.342, 19.425], [11.207, -9.528, 19.418], [7.462, -12.965, 19.421], [13.071, -11.728, 19.415], [14.002, -8.92, 19.416], [4.38, -11.944, 21.788], [5.316, -9.137, 21.788], [6.253, -6.331, 21.788], [7.189, -11.32, 21.788], [8.126, -8.513, 21.788], [9.062, -13.503, 21.788], [9.999, -10.696, 21.788], [10.936, -7.89, 21.788], [11.872, -12.879, 21.788], [12.809, -10.073, 21.788], [6.877, -9.657, 24.141], [7.814, -6.85, 24.141], [4.067, -10.28, 24.141], [9.687, -9.033, 24.141], [5.94, -12.463, 24.141], [11.56, -11.216, 24.141], [12.496, -8.41, 24.141], [8.75, -11.84, 24.141], [14.37, -10.592, 24.141], [10.623, -14.023, 24.141]]}, "structure_relaxed_by_DFT": {"cell_angstrom": [[-4.683, -6.237, 0.0], [9.366, -3.118, 0.0], [0.0, 0.0, 29.641]], "elements": ["F", "F", "F", "F", "F", "Zn", "Zn", "Zn", "Zn", "Zn", "F", "F", "F", "F", "F", "F", "F", "F", "F", "F", "Zn", "Zn", "Zn", "Zn", "Zn", "F", "F", "F", "F", "F", "F", "F", "F", "F", "F", "Zn", "Zn", "Zn", "Zn", "Zn", "F", "F", "F", "F", "F", "F", "F", "F", "F", "F", "Zn", "Zn", "Zn", "Zn", "Zn", "F", "F", "F", "F", "F", "Ag", "Ag", "Ag", "Ag", "Ag", "Ag", "Ag", "Ag", "Ag", "Ag", "Ag", "Ag", "Ag", "Ag", "Ag", "Ag", "Ag", "Ag", "Ag", "Ag", "Ag", "Ag", "Ag", "Ag", "Ag", "Ag", "Ag", "Ag", "Ag", "Ag", "Ag", "Ag", "Ag", "Ag", "Ag", "Ag", "Ag", "Ag", "Ag", "Ag"], "positions_angstrom": [[1.719, -6.24, 5.5], [-2.964, -6.24, 5.5], [1.719, -3.122, 5.5], [6.402, -6.24, 5.5], [6.402, -3.122, 5.5], [2.293, -4.681, 6.48], [-2.39, -4.681, 6.48], [2.293, -1.563, 6.48], [6.976, -4.681, 6.48], [2.293, -7.799, 6.48], [3.378, -6.238, 7.346], [-1.305, -6.238, 7.346], [3.378, -3.12, 7.346], [-1.305, -3.12, 7.346], [8.061, -3.12, 7.346], [0.972, -4.678, 7.964], [5.655, -7.797, 7.964], [0.972, -1.56, 7.964], [5.655, -4.678, 7.964], [0.972, -7.797, 7.964], [4.681, -6.237, 8.852], [-0.002, -6.237, 8.852], [4.681, -3.119, 8.852], [-0.002, -3.119, 8.852], [9.364, -3.119, 8.852], [3.76, -4.678, 9.776], [-0.923, -4.678, 9.776], [3.76, -1.559, 9.776], [-0.923, -1.559, 9.776], [3.76, -7.796, 9.776], [1.381, -6.236, 10.332], [-3.294, -6.237, 10.335], [1.383, -3.117, 10.334], [6.072, -6.24, 10.332], [6.066, -3.12, 10.332], [2.336, -4.678, 11.23], [-2.321, -4.678, 11.229], [2.354, -1.558, 11.23], [7.036, -4.681, 11.224], [2.336, -7.795, 11.224], [3.352, -6.238, 12.042], [-1.316, -6.237, 12.053], [3.357, -3.126, 12.04], [-1.313, -3.115, 12.045], [8.04, -3.11, 12.033], [1.068, -4.683, 12.808], [5.759, -7.793, 12.782], [1.079, -1.556, 12.793], [5.758, -4.68, 12.782], [1.073, -7.797, 12.804], [4.658, -6.239, 13.553], [-0.044, -6.232, 13.614], [4.657, -3.119, 13.564], [-0.024, -3.114, 13.592], [9.343, -3.114, 13.549], [3.815, -4.688, 14.406], [-0.934, -4.655, 14.401], [3.758, -1.575, 14.387], [-0.91, -1.537, 14.373], [3.82, -7.797, 14.416], [6.776, -9.642, 16.706], [7.72, -6.836, 16.721], [3.993, -10.254, 16.761], [9.636, -9.004, 16.714], [5.862, -12.436, 16.697], [11.463, -11.196, 16.684], [12.396, -8.386, 16.726], [8.682, -11.806, 16.752], [14.315, -10.553, 16.741], [10.547, -13.99, 16.708], [5.592, -10.793, 19.055], [6.529, -7.986, 19.053], [2.777, -11.42, 19.052], [8.398, -10.151, 19.054], [9.336, -7.356, 19.048], [10.276, -12.347, 19.048], [11.216, -9.542, 19.047], [7.464, -12.964, 19.052], [13.075, -11.723, 19.047], [14.012, -8.914, 19.049], [4.366, -11.94, 21.377], [5.302, -9.134, 21.377], [6.239, -6.327, 21.377], [7.175, -11.317, 21.377], [8.112, -8.51, 21.377], [9.048, -13.5, 21.377], [9.985, -10.693, 21.377], [10.922, -7.886, 21.377], [11.858, -12.876, 21.377], [12.795, -10.069, 21.377], [6.863, -9.654, 23.73], [7.8, -6.847, 23.73], [4.053, -10.277, 23.73], [9.673, -9.03, 23.73], [5.926, -12.46, 23.73], [11.546, -11.213, 23.73], [12.483, -8.406, 23.73], [8.736, -11.836, 23.73], [14.356, -10.589, 23.73], [10.609, -14.019, 23.73]]}, "run_times": ["search of a film's placings with PET-MAD (100 atoms): 48 s on 16 vCPUs (AMD EPYC).", "r²SCAN+rVV10 relaxation of a slab, 5 runs (40 to 100 atoms): 47 to 655 s each on 16 vCPUs (AMD EPYC).", "r²SCAN+rVV10 levels of a slab (100 atoms): 79 s on 16 vCPUs (AMD EPYC)."]}